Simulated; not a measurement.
{"formula": "K2MnInBr6", "space_group": "P-1", "property": "magnetic ground state among collinear orders", "method": {"name": "r²SCAN+U+rVV10 (U = 1.7 eV on Mn)", "program": "dft", "known_error": "On oxides and halides with a U in our tests, it told rightly whether a magnet has a net moment or is an antiferromagnet in 158 of 184, missed measured ordered moments by 0.3 μB on average, and gave an order to 10 of 11 that really have none. Its competing phases and elements may have used any of our builds. Put on one zero, their energies agreed within 0.13 meV per atom in nine of ten, but about one magnetic run in fifty ended in another state."}, "notes": ["The moments are spins alone, and a site's is that within a sphere whose radius is about 0.4 of its atom's shortest bond.", "A label such as Mn2 counts that element's sites, in the structure's order.", "In our tests on five chlorides and bromides, the gap in r²SCAN with a U was up to 1.5 eV too narrow."], "caution": "Some of these results are doubtful; see the notes after them.", "values": {"magnetic_order": "antiferromagnetic", "kind_of_order_is_decided_in_this_method": false, "net_moment_μB_per_formula_unit": 0.0, "site_moments_μB": {"Mn2": [4.46, -4.46], "Mn1": [4.47, -4.47]}, "list_of_orders_from_another_structure_or_filling": [{"order": "parallel spins", "energy_meV_per_magnetic_atom": 0}, {"order": "spins opposed in none of the Mn–Mn pairs at 7.33 Å and half at 7.55 Å", "energy_meV_per_magnetic_atom": 31}, {"order": "spins opposed in none of the Mn–Mn pairs at 7.33 Å and all at 7.55 Å", "energy_meV_per_magnetic_atom": 32}, {"order": "spins opposed in all of the Mn–Mn pairs at 7.33 Å and half at 7.55 Å", "energy_meV_per_magnetic_atom": 33}, {"order": "the ground state's order (spins opposed in none of the Mn–Mn pairs at 7.33 Å and 1/4 at 7.55 Å)", "energy_meV_per_magnetic_atom": 36}]}, "structure": {"cell": {"a": 7.283, "b": 13.201, "c": 13.461, "alpha": 74.01, "beta": 89.45, "gamma": 88.53}, "sites": [["K", "2i", 0.0133, 0.164, 0.5793], ["K", "2i", 0.0377, 0.677, 0.0726], ["K", "2i", 0.4552, 0.4045, 0.3249], ["K", "2i", 0.4604, 0.9339, 0.8406], ["Mn", "2i", 0.0132, 0.7405, 0.7534], ["Mn", "2i", 0.458, 0.2557, 0.7463], ["In", "1a", 0, 0, 0], ["In", "1e", 0.5, 0.5, 0], ["In", "1f", 0.5, 0, 0.5], ["In", "1g", 0, 0.5, 0.5], ["Br", "2i", 0.1063, 0.1374, 0.1406], ["Br", "2i", 0.1105, 0.6374, 0.6078], ["Br", "2i", 0.1488, 0.4241, 0.1387], ["Br", "2i", 0.1718, 0.1443, 0.8], ["Br", "2i", 0.1851, 0.6181, 0.3361], ["Br", "2i", 0.2006, 0.9289, 0.6115], ["Br", "2i", 0.2968, 0.1652, 0.3834], ["Br", "2i", 0.3072, 0.3788, 0.5586], ["Br", "2i", 0.3249, 0.703, 0.8452], ["Br", "2i", 0.3462, 0.8538, 0.0979], ["Br", "2i", 0.3617, 0.3989, 0.8304], ["Br", "2i", 0.4162, 0.8801, 0.3701]], "relaxed_in": "r²SCAN+U+rVV10 (U = 1.7 eV on Mn)", "starting_structure": "a calculated one from the Alexandria database"}, "ground_state": {"method": "r²SCAN+U+rVV10", "program": "dft", "energy_above_hull_meV_per_atom": 59}, "notes_on_the_results": {"notes": ["The lowest orders lie so close that the rougher and the final runs rank them differently, so the kind of order isn't decided.", "By their coarse meshes of k-points, the list's energies can be several meV off.", "The runs in the list of orders had another structure, spin state or filling of the orbitals than the ground state, so their energies don't measure the coupling of its spins.", "The crystal's relaxation began in space group P2_1/c with 20 atoms in the primitive cell, and didn't keep that symmetry.", "Spins are parallel out to 7.54 Å, and opposed in all of the Mn1–Mn2 pairs at 7.57 Å and in none at 7.58 Å. The spins form (001) layers 6.5 Å apart, two up and two down. With its spins parallel, the net moment is 5.00 μB per formula unit, which counts the spin outside the spheres too.", "This is the lowest state found from seven collinear starts. The list's distances and energies, per Mn, are from rougher runs with fewer k-points, on the structure to which parallel spins first relaxed. With the two compared states relaxed and with the full k-points, this state lies 1.9 meV per Mn below parallel spins. The list leaves out further states, from +77 up. In the list, the states at 0 and +36 are metals.", "This order ends lower than in the list, after a relaxation that strains the crystal by up to 3.2% and shifts atoms by up to 0.52 Å.", "Parallel spins gain 113 meV per Mn by a distortion that changes the crystal's symmetry, to which an opposed order led, and the comparison allows for that."]}}